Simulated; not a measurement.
{"film": "amorphous In–Ga–Zn oxide (In:Ga:Zn = 3:2:1)", "defect": "one H in an oxygen vacancy", "method": "Plane-wave PAW DFT in VASP 6.6.1, with the potentials In_d, Ga_d_GW, Zn, O and H, at 450 eV, in a periodic amorphous cell of about 72 metal atoms, made self-consistent at the one k-point (¼, ¼, ¼). Each run begins with a rough one in PBEsol, which in a charged cell gives a BRMIX warning, as it starts from neutral atoms. Every run is a single point at a structure that r²SCAN relaxed in our DFT code, in a cell that a learned potential had quenched. A defect's structure is a minimum from a search about one site. It needn't be the lowest there, nor its charge the stable one. The cell has one defect for about 100 O, and a uniform background cancels any charge. Its O are matched to the perfect film's by the least movement, which also names any vacant site, and a distance from the defect is from the nearest of that site and its H. r²SCAN and LAK are meta-GGAs, and HSE06 is a screened hybrid. A quadrupole coupling, as NMR sees it, is C_Q = eQV_zz/h, where V_zz is the largest principal value in size of the electric field gradient at the nucleus, with the atoms at rest and no spin. η is that tensor's asymmetry, from 0 to 1, and near 1 the sign of C_Q means little. Q is 2.85783 for ²H, −25.58 for ¹⁷O, 772 for ¹¹⁵In, 107 for ⁷¹Ga and 122 for ⁶⁷Zn, in mb (Pyykkö, Mol. Phys. 116, 1328, 2018), the last good to 8%. The cores are frozen, so their polarisation is left out. The atoms described are any H, any hydroxyl's O, the nearest metal to any H on metal and, where electrons are trapped, the nearby metal or pair of metals whose spheres gain most s electrons in r²SCAN. Beside an H, those must also match the metals that hold the electrons in our DFT code. If that leaves no O or no metal, the most changed one is added, which is that within 4 Å whose 1s level the defect moves most, up or down. In, Ga and Zn count as bonded to O within 2.65, 2.35 and 2.5 Å, and to H within 2.45, 2.2 and 2.25, and H to O within 1.3.", "film's_making": "The film is modelled by 8 cubic, periodic and stoichiometric cells of 174 atoms, with no surface and no hydrogen of their own. A learned potential cooled each from a melt, at 10 K/ps from 1,900 to 700 K, at no pressure. r²SCAN relaxed the cells to zero pressure, though a cube keeps a shear stress of about 1 GPa, and aged them: it put a vacancy (neutral, and +2) or a proton at each O, or a hydride beside each metal atom, relaxed, undid that and relaxed again, and kept any form that was over 0.04 eV lower with no O–O or metal–metal bond. A wider search can still find lower ones. A sputtered or ALD film isn't made so, and its structure may differ.", "known_errors": "Against PySCF's r²SCAN with all electrons in 11 small molecules, the gradients at In, Ga and Zn were on average 10 to 12% too small with the usual potentials, and 2 to 4% with semicore ones, which free the next s and p shells. With either they were about 4% too small at O, and 3% too large at H. In four cells of amorphous InGaZnO₄, semicore potentials raised In's by 10%, Ga's by 9% and Zn's by 4%. No value here is corrected for that. In five defects' cells with the usual potentials, a cutoff of 600 eV or four k-points moved an element's in r²SCAN by under 1% on average. No larger cell was tried, and no second code has repeated a film.", "lab_check": "Against seven measured couplings of Zn, Ga and O in crystalline oxides and hydroxides, r²SCAN's median miss was 20%, which misses our bar of 15%, LAK's 20% and HSE06's 18%. r²SCAN's were 20 to 26% too small at three Ga, 43% at the one Zn, and up to 17% too large at three O. With semicore potentials, which we tried afterwards, its median miss was 18%. We found none at In or H, or in a film.", "series": "Quadrupole couplings: single H atoms in oxygen vacancies in amorphous In–Ga–Zn oxide (In:Ga:Zn = 3:2:1)", "cell": {"name": "cell 7, site 80", "atoms_with_no_defect": "In36 Ga24 Zn12 O102", "side_Å": 13.07, "film's_density_g/cm³": 6.15}, "charge": "−1", "hydrogen_is": "H on metal", "metals_about_the_vacant_site_in_the_perfect_film": "In2Ga2", "atoms_within_4_Å_of_the_defect_or_described_below,_by_their_numbers_in_this_cell,_xyz_in_Å": "the vacant site: -0.07 -0.17 -0.26; H 173: 0.00 0.00 0.00; Ga 54: 0.34 1.53 0.58; Ga 46: 1.02 -1.17 0.63; O 126: -0.25 0.46 -2.59; O 84: 1.07 -2.33 -0.83; O 120: -0.05 -1.79 1.92; O 143: 1.63 1.97 -0.70; O 98: 0.62 1.24 2.36; O 170: -0.87 2.60 -0.29; In 5: 1.01 -1.18 -2.74; O 85: 2.76 -0.63 0.70; O 90: -2.36 -2.22 -0.61; O 136: -2.58 0.20 1.70; In 15: -3.47 -0.54 0.00; In 29: 0.30 2.60 -2.28; O 108: 2.92 -0.49 -2.11; Ga 57: 3.13 1.16 -1.31; In 4: -0.12 -0.60 3.54; Ga 50: 0.24 -3.97 -0.14; Ga 42: -1.55 0.21 -3.86; O 164: -3.65 1.34 -1.16; Ga 38: -2.23 -3.79 0.40", "about_this_form": ["A wider search in r²SCAN has since found a lower form at this site and charge.", "In r²SCAN this form's highest filled level lies over the conduction edge or within 0.3 eV of it, so in a larger cell the band may take its electrons.", "Its H is bonded as at charge +1, and metals nearby trap the two further electrons. Except in Ga-rich films with no In, such forms nearly always lie over their site's form at +1 in HSE06, even with the Fermi level at the conduction edge.", "The film doesn't go back once this defect is undone, so its changes include a lasting rearrangement."], "nuclei": [{"nucleus": "²H of atom 173", "is": "an H on metal", "neighbours_(and_how_many_O_each_metal_has)": "Ga at 1.67 Å (3 O), Ga at 1.68 Å (3 O); nearest O at 2.62 and 2.64 Å", "C_Q_MHz": {"r²SCAN": 0.068, "LAK": 0.07, "HSE06": 0.069}, "η": {"r²SCAN": 0.54, "LAK": 0.54, "HSE06": 0.55}}, {"nucleus": "¹⁷O of atom 126", "is": "the most changed O within 4 Å", "neighbours_(and_how_many_O_each_metal_has)": "Ga at 1.83 Å (4 O), In at 2.08 Å (5 O), In at 2.23 Å (6 O)", "from_the_defect_Å": 2.41, "in_the_perfect_film": "Ga at 1.86 Å (5 O), In at 2.10 Å (6 O), In at 2.12 Å (6 O)", "moved_from_there_Å": 0.61, "in_the_perfect_film_in_r²SCAN": {"C_Q_MHz": 5.88, "η": 0.36}, "C_Q_MHz": {"r²SCAN": 5.59, "LAK": 5.2, "HSE06": 5.83}, "η": {"r²SCAN": 0.33, "LAK": 0.33, "HSE06": 0.33}}, {"nucleus": "⁷¹Ga of atom 54", "is": "the nearest metal to an H on metal", "neighbours": "O at 1.82, 1.83 and 1.88 Å; H at 1.67 Å; nearest metal Ga at 2.78 Å", "from_the_defect_Å": 1.67, "in_the_perfect_film": "O at 1.82, 1.86, 1.88 and 1.88 Å; nearest metal Ga at 2.93 Å", "moved_from_there_Å": 0.06, "in_the_perfect_film_in_r²SCAN": {"C_Q_MHz": -20.8, "η": 0.17}, "C_Q_MHz": {"r²SCAN": -23.3, "LAK": -23.3, "HSE06": -24.7}, "η": {"r²SCAN": 0.6, "LAK": 0.6, "HSE06": 0.6}}, {"nucleus": "⁷¹Ga of atom 38", "is": "a metal with a share of the trapped electrons", "neighbours": "O at 1.88, 1.89 and 1.98 Å; nearest metal Ga at 2.54 Å", "from_the_defect_Å": 4.27, "in_the_perfect_film": "O at 1.85, 1.85, 1.94, 2.07 and 2.07 Å; nearest metal In at 3.05 Å", "moved_from_there_Å": 1.19, "s_electrons_gained_in_r²SCAN": 0.1, "in_the_perfect_film_in_r²SCAN": {"C_Q_MHz": -26.9, "η": 0.28}, "C_Q_MHz": {"r²SCAN": 23.0, "LAK": 24.2, "HSE06": 24.2}, "η": {"r²SCAN": 0.98, "LAK": 0.82, "HSE06": 0.92}}, {"nucleus": "⁷¹Ga of atom 50", "is": "a metal with a share of the trapped electrons", "neighbours": "O at 1.84, 1.91 and 1.96 Å; nearest metal Ga at 2.54 Å", "from_the_defect_Å": 3.81, "in_the_perfect_film": "O at 1.79, 1.85, 1.88 and 1.91 Å; nearest metal Ga at 3.06 Å", "moved_from_there_Å": 1.2, "s_electrons_gained_in_r²SCAN": 0.09, "in_the_perfect_film_in_r²SCAN": {"C_Q_MHz": 22.7, "η": 1.0}, "C_Q_MHz": {"r²SCAN": 14.5, "LAK": 15.6, "HSE06": 15.5}, "η": {"r²SCAN": 0.76, "LAK": 0.63, "HSE06": 0.69}}], "other_atoms_within_4_Å": {"columns": "the atom (and its neighbours), its distance from the defect in Å, C_Q in MHz in the perfect film in r²SCAN, the same here in r²SCAN, LAK and HSE06, and η here in r²SCAN", "rows": ["Ga 46 (3 O and 1 H, was 4 O) 1.68 -25.9 -23.4 -23.4 -24.6 0.60", "O 84 (In2Ga2) 2.51 3.10 3.32 3.11 3.47 0.48", "O 120 (InGa2) 2.62 6.07 5.88 5.48 6.12 0.19", "O 143 (InGa2) 2.65 4.28 4.73 4.40 4.93 0.74", "O 98 (In2Ga) 2.74 5.93 5.62 5.30 5.81 0.66", "O 170 (InGa2) 2.75 4.35 4.43 4.05 4.70 0.64", "In 5 (5 O, was 6 O) 2.88 -162 -228 -227 -241 0.58", "O 85 (InGaZn) 2.92 4.45 3.87 3.72 4.00 0.82", "O 90 (In2Ga) 3.09 -3.79 4.70 4.49 4.90 0.49", "O 136 (In3) 3.10 5.64 4.72 4.40 4.91 0.49", "In 15 (5 O, was 6 O) 3.44 -199 -284 -281 -300 0.93", "In 29 (6 O) 3.45 166 106 105 109 0.74", "O 108 (In2GaZn) 3.52 2.23 2.61 2.54 2.66 0.87", "Ga 57 (4 O) 3.58 18.7 21.6 21.8 22.3 0.11", "In 4 (6 O) 3.60 -324 -350 -348 -371 0.51", "Ga 42 (4 O, was 5 O) 3.90 8.4 22.4 22.4 23.2 0.30", "O 164 (In2Ga2) 3.99 -2.89 -3.42 -3.28 -3.55 0.36"]}, "run_times": ["r²SCAN ground state, with core levels and field gradients, in VASP, 2 runs (174 atoms): 661 to 1,096 s each on 16 vCPUs (AMD EPYC, Intel Xeon).", "LAK ground state, with core levels and field gradients, in VASP (174 atoms): 1,236 s on 16 vCPUs (Intel Xeon).", "HSE06 ground state, with core levels and field gradients, in VASP (174 atoms): 3,063 s on 16 vCPUs (AMD EPYC)."]}